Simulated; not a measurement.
{"formula": "CdC2O4·3H2O", "space_group": "P-1", "property": "band gap under pressure", "method": {"name": "r²SCAN+rVV10, from cells of slightly less and more volume with the shape and atoms relaxed, at 0 K", "program": "dft", "known_error": "In our tests of r²SCAN on nine mostly stiff crystals without moments, the gap's dE/d ln V was on average 1.0 eV from the measured one and its dE/dP 7 meV per GPa, though a soft crystal's error per GPa can be many times that."}, "notes": ["Its molecules, chains or layers are only weakly bound to one another, so the modulus, and any slope per GPa, is rough.", "The remaining notes are on the crystal's structure and ground state.", "The gap in r²SCAN+rVV10 is typically 20 to 30% too narrow, by our tests."], "caution": "Some of these results are doubtful; see the notes after them.", "values": {"gap_slope_with_pressure_meV_per_GPa": -36.3, "gap_slope_with_log_volume_eV": 1.05, "least_direct_gap_slope_with_log_volume_eV": null, "hydrostatic_bulk_modulus_GPa": 28.9}, "structure": {"cell": {"a": 5.98, "b": 6.501, "c": 8.352, "alpha": 74.53, "beta": 73.57, "gamma": 80.72}, "sites": [["Cd", "2i", 0.0497, 0.2978, 0.2049], ["H", "2i", 0.0379, 0.8887, 0.1445], ["H", "2i", 0.2405, 1.0093, 0.5678], ["H", "2i", 0.2815, 0.9023, 0.1683], ["H", "2i", 0.3969, 0.8386, 0.6808], ["H", "2i", 0.388, 0.7619, 0.4148], ["H", "2i", 0.3986, 0.3041, 0.722], ["C", "2i", 0.0592, 0.3961, 0.5486], ["C", "2i", 0.4325, 0.584, 0.9414], ["O", "2i", 0.0875, 0.3937, 0.6928], ["O", "2i", 0.1183, 0.2423, 0.4771], ["O", "2i", 0.1581, -0.0133, 0.1135], ["O", "2i", 0.2215, 0.5566, 0.9622], ["O", "2i", 0.2868, 0.8551, 0.6087], ["O", "2i", 0.4318, 0.7231, 0.3034], ["O", "2i", 0.459, 0.2673, 0.1641]], "relaxed_in": "r²SCAN+rVV10", "starting_structure": "a measured one from the Crystallography Open Database"}, "ground_state": {"method": "r²SCAN+rVV10", "program": "dft", "energy_above_hull_meV_per_atom": 37, "band_gap_eV": 4.05, "magnetic_order": "none"}, "notes_on_the_results": {"notes": ["With 2% less and more volume (steps of 0.02 in ln V), and the shape and atoms relaxed, the pressure changes by +0.62 and −0.54 GPa, which is a bulk modulus of 28.9 GPa. Each 1% of volume changes a by 0.12%, b by 0.34% and c by 0.47%, and the angles too.", "The r²SCAN+rVV10 gap changes by −22 meV when squeezed and by +20 meV when stretched, so dE/d ln V is 1.05 eV and dE/dP is −36.3 meV per GPa.", "The least direct gap changes by −32 meV when squeezed and by +17 meV when stretched. Those make no single slope. The squeezed side alone gives a dE/d ln V of 1.59 eV and the stretched side 0.84, and neither counts as a result."]}, "run_times": {"this_property": ["r²SCAN+rVV10 relaxation in a fixed cell, 11 runs (32 atoms, 140 k-points): from 17 s (1 step) to 41 s (6 steps) on 16 vCPUs (AMD EPYC), summing to 5.6 min.", "r²SCAN+rVV10 single point with band energies, 3 runs (32 atoms, 40 k-points): from 12 s (bands at 98 k-points) to 12 s (bands at 97 k-points) on 16 vCPUs (AMD EPYC), summing to 36 s.", "Together these used 99 vCPU-minutes."]}}